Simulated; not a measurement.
{"formula": "MgO", "space_group": "Fm-3m", "property": "point defect", "of": {"defect": "Na on Mg's site"}, "method": {"name": "DD-RSH-CAM supercell at one k-point, with the atoms relaxed from where r²SCAN left them after a search in PBEsol (or, for a state with two separate holes, where PBEsol+U then moved them), and corrected for its size, with r²SCAN's changes of energy in a larger supercell of 160 atoms", "program": "VASP 6.6.1, with our DFT code for the band gap and the permittivities, and pydefect 0.10.1 for the correction", "known_error": "Four deep acceptors' levels were 0.4 to 1.2 eV deeper than measured; those tests had no larger supercell and no relaxation in the hybrid. No level for a second hole on a separate O was checked against measurement. This method failed a later check on impurities of many sorts, though it would have passed without the cases in Ge. It missed 6 of 24 measured levels, and we allowed at most a fifth. With each missed one put at a band edge, it was off by 19% of the gap on average, and a guess of mid-gap by 28%. That leaves out 82 more, which it hadn't settled or hadn't been run for. Of the 17 in hosts other than Ge it missed 3, and was off by 14%, against that guess's 25%."}, "notes": ["Charges from +1 to −1 were calculated, in a supercell of 78 atoms whose images lie 9.9 Å apart. There, at one mean-value k-point, away from Γ, VASP relaxed nine defect structures with PBEsol, and then, with r²SCAN, the best at each charge that the defect held. A relaxation stops, often at its first step in the second functional, once it is predicted to gain under 4 meV more in the first or 8 meV in the second, and that gain is counted. One that runs out of steps may have up to 50 meV left. The size correction (after Kumagai and Oba) uses a static permittivity of 9.8.", "In our tests on nine oxides of Zn, Cd or main-group metals, DD-RSH-CAM's gap was always wider than the measured one, by 0.7 eV on average. So this gap may be too wide, and levels may lie nearer one edge or both than is given.", "The remaining notes are on the crystal's structure and ground state.", "The gap in r²SCAN is typically 20 to 30% too narrow, by our tests."], "caution": "The crystal's structure or ground state is in some doubt; see the notes after the results.", "structure": {"cell": {"a": 4.204}, "sites": [["Mg", "4a", 0, 0, 0], ["O", "4b", 0.5, 0.5, 0.5]], "relaxed_in": "r²SCAN", "starting_structure": "a measured one from the Crystallography Open Database"}, "values": {"host_band_gap_eV": 8.57, "stable_charges": [1, 0, -1], "further_charges_may_be_stable": true, "transition_levels": [{"charges": "+1/0", "above_valence_band_eV": 1.37, "below_conduction_band_eV": 7.2}, {"charges": "0/-1", "above_valence_band_eV": 1.8, "below_conduction_band_eV": 6.76}], "capture_of_a_carrier": {"charge_before": 0, "captures": "electron", "zero_phonon_line_eV": 6.76, "relaxation_energy_eV": 1.56, "mean_phonon_energy_meV": 67, "huang_rhys_factor": null, "classical_barrier_to_nonradiative_capture_eV": null, "emission_peak_if_radiative_eV": 5.2, "emission_width_at_300_K_eV": 0.82}}, "ground_state": {"method": "r²SCAN", "program": "our DFT code", "energy_above_hull_meV_per_atom": 0, "magnetic_order": "none"}, "notes_on_the_results": {"notes": ["VASP then relaxed the perfect cell and three of the defect's structures in DD-RSH-CAM, on the same lattice. The perfect cell's atoms hardly moved. The valence-band top is the perfect cell's highest level, moved by r²SCAN's step from its k-point to the true top, and the gap of 8.6 eV is DD-RSH-CAM's by our DFT code. DD-RSH-CAM's share of exact exchange falls from 100% at short range to 33% at long range, which is the inverse of the crystal's electronic permittivity, and is half way between at 0.3 Å.", "With r²SCAN, VASP also relaxed the states that are stable or nearly so in a larger supercell, of 160 atoms whose images lie 12.6 Å apart, and corrected them likewise. That changed their energies by +0.02 eV at 0 and −0.01 eV at −1. DD-RSH-CAM wasn't run in that cell, and its energies at those charges are given the same changes.", "At a charge of +1, DD-RSH-CAM was also run on a state with two holes on separate O atoms and parallel spins, which PBEsol and r²SCAN seldom keep. For its structure, VASP relaxed the state at a charge of 0 in PBEsol with a Hubbard U of 7 eV on O's 2p shell. It then started a second hole on each of two likely O atoms nearby, in turn, and kept the lowest result. The atoms' moves as that hole settled were added to the structure that the hybrid has at 0, and the hybrid relaxed them from there. No energy here includes the U. That state takes the same change from the larger supercell as the state at a charge of 0. With its holes 4.3 Å apart, and 2.1 and 2.2 Å from the defect, it lies 1.09 eV below the search's own state at a charge of +1, and so is the one that counts. The search's state has no spin, and holds both holes in an O–O bond of 1.53 Å, a peroxide. The search may have missed a peroxide on another pair of O atoms that is lower than either state. That would put the second hole's level further above the valence-band top, and could leave the charge between the two levels unstable. The separate holes were calculated on no other pair of O atoms, nor with opposed spins, so a state with two holes may lie lower than any here. Nor was a third hole started on a further O, which might add a level.", "As the Fermi level rises through the gap, the defect's charge goes from +1 to 0, then −1. (+1/0) lies 1.37 eV above the valence-band top and 7.20 eV below the conduction-band bottom. (0/−1) lies 1.80 eV above the valence-band top and 6.76 eV below the conduction-band bottom.", "Counting from the valence-band top, the study from r²SCAN's energies, in HSE06's gap of 6.5 eV, has (0/−1) at 1.17 eV. That puts (0/−1) 5.37 eV below HSE06's conduction-band bottom. That study's energy at a charge of 0 isn't plain r²SCAN's, whose self-interaction tends to spread a carrier. The trapped hole's energy is taken from its orbital, as calculated in the same structure without that carrier.", "At a charge of −1, it has 6 O at 2.22 Å, where Mg had 6 O at 2.10 Å. At a charge of 0, with one unpaired electron and 83% of the atoms' spin on one O, it has 6 O at 2.15 to 2.22 Å, where Mg had 6 O at 2.10 Å. At a charge of +1, with two unpaired electrons and 83% of the atoms' spin on two O, it has 6 O at 2.15 to 2.21 Å, where Mg had 6 O at 2.10 Å.", "The defect's own relaxation in DD-RSH-CAM gained 0.01 eV at +1, 0.05 eV at 0 and 0.01 eV at −1. With self-interaction taken out, the study in r²SCAN traps a hole 1.17 eV from the valence-band top, at a charge of 0. Methods can differ by half an eV or more on such a carrier, even on one structure.", "At a charge of 0 the defect can capture an electron from the conduction-band bottom, which frees 6.76 eV. The atoms then move, by 1.6 amu^½ Å in mass-weighted distance, and give 1.56 eV to phonons, so the emission peaks at 5.20 eV. Of that relaxation, 0.49 eV is the correction for the cell's size, mostly for the ions' polarisation beyond it. The motion and its forces are only those within the cell. By the forces that set off that motion, the phonons' mean energy is 67 meV. That makes the band 0.76 eV wide at half its height in the cold, and 0.82 eV at 300 K. The classical barrier to capture and the Huang–Rhys factor are too sensitive to the small forces that were left on the initial structure to be given. Any error in DD-RSH-CAM's gap passes into these energies. Stiff modes rule the phonons' mean energy, so a Huang–Rhys factor made from it would be a lower bound. This hybrid's light wasn't checked against measurement.", "Except in the state with two separate holes, each charge's spin was chosen at a k-point that splits degenerate levels, and in PBEsol unless another came close there, so a higher one may be the true one. Only the nearest neighbours are listed, so longer bonds may be left out.", "The functionals r²SCAN, HSE06 and DD-RSH-CAM agree that this defect can turn negative (an acceptor level), but not on whether it can also turn positive (a donor level): in r²SCAN and HSE06 it is stable at a charge of 0 and −1; in DD-RSH-CAM at +1, 0 and −1. A level counts here however deep it is, and needn't dope the crystal. Further charges may be stable in each. The one level that can be compared is (0/−1): r²SCAN and DD-RSH-CAM put it 18% and 21% of the way up their gaps, and differ by 3% of the gap. Levels that aren't settled in HSE06 are left out of this comparison, and the functionals may differ more on those. These results aren't independent: each hybrid starts from r²SCAN's structures and spins (except for a state with two separate holes) and tries no other charge, and r²SCAN takes HSE06's band edges. Only DD-RSH-CAM was run on such a state, so a difference on the second hole may not be the functionals' own.", "The remaining notes are on the crystal's structure and ground state.", "Learned potentials relaxed some other structures of this formula and put them higher, and DFT didn't calculate them, so one may still be lower."]}, "run_times": {"this_property": ["Our DFT code, r²SCAN DFPT permittivity and Born charges with their ground state (2 atoms, 8×8×8 k-mesh, further k-points of its own for the field's response): 7 s on 4 vCPUs (Intel Xeon).", "Our DFT code, RPA@r²SCAN dielectric matrix at one q-point with its ground state (2 atoms, 3×3×3 k-mesh, 167 empty bands, 150 eV screening cutoff): 1 s on 4 vCPUs (Intel Xeon).", "Our DFT code, DD-RSH-CAM single point (2 atoms, 7×7×7 k-mesh): 2 s on 16 vCPUs (Intel Xeon).", "Our DFT code, r²SCAN single point (2 atoms, 8×8×8 k-mesh): 4 s on 4 vCPUs (Intel Xeon).", "Our DFT code, HSE06 single point (2 atoms, 7×7×7 k-mesh): 2 s on 16 vCPUs (Intel Xeon).", "Our DFT code, r²SCAN single point with band energies (2 atoms, 10×10×10 k-mesh, bands at 4 k-points): 6 s on 4 vCPUs (Intel Xeon).", "Our DFT code, r²SCAN DFPT Γ-point phonons, permittivity and Born charges with their ground state (2 atoms, 8×8×8 k-mesh, further k-points of its own for the field's response): 7 s on 4 vCPUs (Intel Xeon).", "pydefect, finite-size charge corrections, 19 runs: 2 to 3 s each on 4 vCPUs (AMD EPYC), summing to 43 s.", "Its runs, timed or not, include those on the perfect crystal, and the semilocal search for the defect's structures."]}}